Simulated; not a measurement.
{"formula": "C7H8MnN4O3", "space_group": "P-1", "property": "orbital make-up of the electronic states", "method": {"name": "r²SCAN+rVV10, with Löwdin's projections of the states", "program": "our DFT code", "known_error": "In our tests on 61 crystals, our DFT code and VASP agreed within 0.05 eV on a centre and 1 point on a share nine times in ten, but another choice of orbitals often changes a share by 10 to 60% of itself, and typically moves a centre by 0.1 eV, or by 0.3 for an early metal's d and 0.7 for a metal's p."}, "notes": ["Our DFT code projects the states on free atoms' orbitals, made orthogonal by Löwdin's method, and our own script averages over energy, so counts and shares are approximate.", "A shell's centre is the mean energy of the middle 80% of its filled states, over all its element's atoms, and its marks are the means around their 10% and 90% points. Its count includes its share of the bonds, so a formally empty shell has one too.", "Energies are from the valence-band top, and states are counted down to −12 eV. A shell may have gaps between its marks, so its centre is a mean and needn't be a level. Weight in a distant band can pull a mark far out, and the centre too.", "The shares of the highest filled and the lowest empty state are means over any states that are degenerate with them. Those within 0.3 eV can differ, since a flatter band nearby can outweigh that state.", "The rest of the states lies in shells that aren't named, such as most elements' outer s, or in no orbital, as between the atoms. Most metals' empty p shells aren't projected on, so their neighbours' counts and shares take in part of that weight.", "The remaining notes are on the crystal's structure and ground state.", "r²SCAN makes azides too stable beside N₂. So an azide can seem stable though the real one would release energy by giving off N₂.", "Without a U, the gap in r²SCAN+rVV10 of a compound with moments on an open d shell can be several times too narrow.", "r²SCAN+rVV10 can choose the wrong magnetic order, or give one to a crystal that really has none."], "caution": "Some of these results are doubtful; see the notes after them.", "values": {"filled_shells": {"Mn 3d": {"electrons_per_atom": 5.2, "centre_eV": -2.29, "lower_mark_eV": -5.1, "upper_mark_eV": -0.5}, "C 2p": {"electrons_per_atom": 2.6, "centre_eV": -5.84, "lower_mark_eV": -10.3, "upper_mark_eV": -2.0}, "O 2p": {"electrons_per_atom": 4.8, "centre_eV": -5.45, "lower_mark_eV": -9.4, "upper_mark_eV": -2.6}, "N 2p": {"electrons_per_atom": 3.4, "centre_eV": -6.26, "lower_mark_eV": -9.2, "upper_mark_eV": -1.8}, "H 1s": {"electrons_per_atom": 0.5, "centre_eV": -7.59, "lower_mark_eV": -10.6, "upper_mark_eV": -4.3}}, "shares_within_0.3_eV_of_the_valence_band_top_percent": {"Mn 3d": 49, "N 2p": 24, "O 2p": 11, "C 2p": 9, "the rest": 6}, "shares_within_0.3_eV_of_the_conduction_band_bottom_percent": {"C 2p": 66, "O 2p": 16, "Mn 3d": 8, "N 2p": 3, "H 1s": 1, "the rest": 6}, "shares_of_the_highest_filled_state_percent": {"Mn 3d": 53, "N 2p": 20, "O 2p": 18, "C 2p": 4, "the rest": 5}, "shares_of_the_lowest_empty_state_percent": {"C 2p": 62, "O 2p": 16, "Mn 3d": 11, "N 2p": 4, "H 1s": 2, "the rest": 6}}, "structure": {"cell": {"a": 7.264, "b": 7.43, "c": 9.395, "alpha": 82.42, "beta": 72.81, "gamma": 62.15}, "sites": [["Mn", "1a", 0, 0, 0], ["Mn", "1e", 0.5, 0.5, 0], ["C", "2i", 0.0982, 0.7349, 0.5462], ["C", "2i", 0.1114, 0.688, 0.4051], ["C", "2i", 0.2094, 0.647, 0.7817], ["C", "2i", 0.216, 0.5863, 0.6357], ["C", "2i", 0.2451, 0.4895, 0.3496], ["C", "2i", 0.3472, 0.3879, 0.5802], ["C", "2i", 0.3625, 0.3396, 0.4384], ["O", "2i", 0.1336, 0.8353, 0.8052], ["O", "2i", 0.1508, 0.2067, 0.8848], ["O", "2i", 0.2809, 0.5105, 0.8771], ["N", "2i", 0.2636, 0.4433, 0.2033], ["N", "2i", 0.3039, 0.818, 0.0636], ["N", "2i", 0.3497, 0.9087, 0.1312], ["N", "2i", 0.3909, 0.9998, 0.1972], ["H", "2i", -0.0062, 0.8878, 0.5902], ["H", "2i", 0.0164, 0.8034, 0.3376], ["H", "2i", 0.1256, 0.5394, 0.1737], ["H", "2i", 0.1736, 0.3203, 0.9044], ["H", "2i", 0.2966, 0.1122, 0.8312], ["H", "2i", 0.2943, 0.2956, 0.1947], ["H", "2i", 0.4453, 0.2725, 0.6456], ["H", "2i", 0.4675, 0.186, 0.3951]], "relaxed_in": "r²SCAN+rVV10", "starting_structure": "a measured one from the Crystallography Open Database"}, "ground_state": {"method": "r²SCAN+rVV10", "program": "our DFT code", "energy_above_hull_meV_per_atom": 212, "magnetic_order": "ferrimagnetic"}, "notes_on_the_results": {"notes": ["What a shell has below the lowest energy that is counted, as in the 2s bands of N, O and F, is left out, so its count can be short. That limit may run through a band here, so the marks and centres of C 2p and H 1s may depend on it.", "The remaining notes are on the crystal's structure and ground state.", "Its volume ends 6% smaller than in the measured structure from which it began. The calculation leaves out thermal and zero-point expansion."]}, "run_times": {"this_property": ["Our DFT code, r²SCAN+rVV10 single point with density of states (46 atoms, 48 k-points, 567-point k-mesh for the density of states, spin-polarised): 3.6 min on 16 vCPUs (AMD EPYC)."]}}